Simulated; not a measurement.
{"material": "amorphous Zn₆₈In₂₄W₈ oxide", "family": "amorphous oxide semiconductors", "design": {"base": "Zn", "second": "W", "second_percent": 8, "third": "In", "third_percent": 24, "fourth": null, "fourth_percent": 0}, "nominal_atomic_percent": {"In": 10.53, "O": 56.14, "W": 3.51, "Zn": 29.82}, "method": "One cell of this glass, which learned potentials quenched from the melt and DFT then relaxed. One cell's values scatter about the glass's. Springs kept the hot anions from pairing. So fast a quench leaves more disorder than a real glass has, and the composition may really crystallise or unmix. VASP then calculated the cells in r²SCAN+rVV10 at one k-point, without spin. A cell counts as relaxed if no force is over 0.15 eV/Å. A learned potential proposes how the ions follow a strain or a field, and directions in which it slides are pinned. That can leave one cell's modulus a fifth too high. The moduli are Voigt's averages, an upper bound. Neighbours are counted within 1.32 times the cation's usual distance to its three nearest anions, and their means are over the cations. The mean bond length averages each kind of bond's median. The formation energy is from the elements' crystals and molecules, whose runs had their own cutoff and k-meshes, with no correction. The electrons' responses are plain r²SCAN's. ε∞ is from our DFT code, by perturbation theory on a 3×3×3 mesh, with the cells as VASP had relaxed them. The ions' part of κ is VASP's, with Born charges from a finite field at one k-point. The spectrum is VASP's, of independent electrons on a 3×3×3 mesh, with the empty bands raised by HSE06's shift. Tauc's line is fitted where α is 30,000 to 200,000 per cm, and no gap is given where it ends well below the cells' lowest transitions. The index is at 633 nm, from our DFT code's ε∞, with that spectrum's dispersion.", "check_against_measurements": {"summary": "Against measurements on dense films and bulk glasses of oxides and oxynitrides, this method's mean error, and its root-mean-square error in a change, were: density 1% low and 5% (45 cases); Young's modulus 18% low and 21% (29 cases); index 1% high and 3% (34 cases); dielectric constant κ 3% low and 37% (76 cases); Tauc gap 13% low and 23% (31 cases, and 1 with no value). Over amorphous materials of all sorts, they were 1% high and 2% for 50 bond lengths, and 1% high and 13% for 53 coordination numbers. No formation energy or thermal conductivity was compared. Those cases had ε∞ from VASP's finite field at one k-point, so the index and κ with our DFT code's ε∞ haven't been compared with measurements.", "properties": {"density": {"bar": "met", "least_change_taken_as_resolved": "12%"}, "Young's modulus": {"bar": "missed, with an error in a change of 21% (23% among films), against a bar of 11% and 64% for predicting no change", "least_change_taken_as_resolved": "26%"}, "refractive index": {"bar": "missed, with an error in a change of 4.1% among films, against a bar of 3.5% and 19% for predicting no change", "least_change_taken_as_resolved": "7%"}, "dielectric constant κ": {"bar": "missed, with an error in a change of 37% (45% among films), against a bar of 15% and 90% for predicting no change", "least_change_taken_as_resolved": "57%"}, "mean bond length": {"bar": "missed, with an error in a change of 2.7% among films, against a bar of 2% and 22% for predicting no change", "least_change_taken_as_resolved": "4%"}, "mean coordination number": {"bar": "missed, with an error in a change of 13% (15% among films), against a bar of 10% and 69% for predicting no change", "least_change_taken_as_resolved": "17%"}}}, "atoms_in_the_cell": {"In": 10, "O": 57, "W": 4, "Zn": 30}, "density_g_per_cm3": 6.14, "youngs_modulus_gpa": 86.872, "mean_coordination": 4.523, "mean_bond_length_angstrom": 2.009, "formation_energy_ev_per_atom": -1.71, "static_dielectric_constant": 15.128, "refractive_index": 2.145, "bulk_modulus_gpa": 90.873, "shear_modulus_gpa": 32.399, "electronic_dielectric_constant": 4.332, "hse06_gap_between_levels_at_gamma_ev": 2.666, "failures": [], "structure_from_the_learned_potential": {"cubic_cell_side_angstrom": 10.903, "positions_angstrom": {"In": [[3.351, 3.807, 7.901], [7.549, 1.252, 10.048], [0.033, 1.195, 9.855], [4.83, 0.682, 1.883], [5.317, 9.359, 10.39], [7.174, 3.694, 7.803], [5.926, 6.594, 8.357], [10.068, 2.595, 1.677], [9.122, 6.246, 8.062], [2.643, 3.584, 0.772]], "O": [[2.938, 4.755, 6.112], [0.549, 0.324, 4.299], [2.569, 1.979, 4.677], [4.226, 10.348, 8.835], [1.369, 8.125, 0.946], [6.605, 0.74, 3.062], [2.089, 8.224, 3.525], [7.006, 10.191, 9.326], [10.535, 8.44, 5.258], [5.254, 4.578, 8.368], [10.888, 6.6, 2.844], [10.835, 5.951, 6.702], [1.741, 5.459, 0.863], [4.091, 7.688, 5.519], [5.06, 10.492, 6.0], [0.923, 2.784, 2.88], [7.232, 3.386, 10.045], [3.172, 1.954, 1.893], [0.843, 0.231, 1.691], [3.031, 1.764, 7.353], [9.314, 1.057, 0.411], [0.308, 2.919, 5.871], [1.506, 10.206, 6.603], [9.225, 4.029, 8.257], [5.455, 9.216, 3.671], [7.192, 7.984, 5.052], [3.902, 9.904, 0.978], [7.518, 6.143, 1.505], [1.694, 10.889, 9.763], [6.669, 8.997, 0.993], [6.85, 3.524, 2.892], [5.982, 8.445, 7.313], [1.414, 8.149, 8.553], [0.674, 2.837, 0.031], [1.51, 4.466, 8.668], [9.208, 8.385, 7.627], [9.006, 9.73, 2.891], [5.638, 5.688, 4.11], [9.038, 5.276, 4.366], [10.576, 6.287, 9.592], [3.192, 10.816, 3.335], [4.637, 7.444, 9.758], [6.787, 1.616, 7.969], [5.697, 1.295, 0.143], [8.297, 10.83, 5.556], [7.633, 6.532, 9.641], [3.679, 7.032, 1.955], [7.327, 5.697, 6.957], [3.547, 2.873, 9.901], [9.603, 4.47, 0.994], [4.671, 4.59, 0.896], [7.95, 2.789, 5.695], [5.485, 2.328, 4.962], [9.455, 0.616, 8.555], [9.544, 8.913, 10.712], [9.051, 2.077, 3.483], [2.271, 5.42, 3.58]], "W": [[7.018, 2.244, 4.056], [1.799, 1.103, 3.092], [5.504, 8.734, 5.517], [1.767, 6.761, 2.355]], "Zn": [[2.011, 9.933, 0.562], [3.934, 5.727, 4.846], [5.868, 10.751, 7.8], [9.145, 5.716, 2.452], [2.545, 9.677, 8.198], [9.785, 10.157, 1.261], [8.702, 8.96, 5.778], [5.375, 3.256, 10.518], [10.474, 6.556, 4.896], [4.217, 6.349, 0.273], [1.341, 1.232, 6.242], [8.439, 1.139, 6.97], [8.799, 9.587, 9.03], [7.907, 7.733, 0.313], [0.038, 4.016, 7.427], [1.294, 6.293, 8.159], [1.252, 9.395, 4.761], [7.992, 4.938, 10.839], [0.198, 4.728, 10.503], [4.072, 1.284, 5.741], [0.179, 8.722, 7.147], [5.894, 5.308, 2.294], [0.29, 7.933, 10.288], [3.854, 8.828, 2.684], [3.342, 1.105, 9.271], [9.507, 0.204, 4.089], [7.151, 9.5, 2.768], [1.829, 3.834, 4.795], [7.268, 5.918, 5.025], [9.642, 3.484, 4.895]]}}, "structure_relaxed_by_dft": {"cubic_cell_side_angstrom": 10.876, "positions_angstrom": {"In": [[3.344, 3.79, 7.909], [7.537, 1.241, 10.03], [0.032, 1.183, 9.837], [4.835, 0.662, 1.889], [5.321, 9.342, 10.355], [7.151, 3.692, 7.779], [5.904, 6.577, 8.341], [10.018, 2.602, 1.668], [9.101, 6.228, 8.031], [2.623, 3.559, 0.769]], "O": [[2.877, 4.839, 6.186], [0.559, 0.328, 4.288], [2.555, 2.008, 4.657], [4.228, 10.318, 8.805], [1.407, 8.079, 0.92], [6.611, 0.733, 3.064], [2.082, 8.205, 3.498], [6.991, 10.166, 9.281], [10.515, 8.424, 5.251], [5.237, 4.567, 8.352], [10.847, 6.602, 2.819], [10.797, 5.894, 6.661], [1.741, 5.441, 0.857], [4.023, 7.716, 5.499], [5.06, 10.49, 5.966], [0.928, 2.773, 2.821], [7.224, 3.368, 10.035], [3.182, 1.944, 1.886], [0.855, 0.191, 1.686], [3.026, 1.761, 7.335], [9.29, 1.044, 0.427], [0.301, 2.895, 5.868], [1.521, 10.18, 6.585], [9.193, 4.007, 8.255], [5.442, 9.169, 3.646], [7.162, 7.964, 5.027], [3.904, 9.867, 0.964], [7.459, 6.155, 1.517], [1.683, 10.846, 9.721], [6.688, 9.027, 0.98], [6.835, 3.527, 2.842], [5.948, 8.403, 7.281], [1.448, 8.096, 8.503], [0.662, 2.823, 0.03], [1.5, 4.439, 8.676], [9.197, 8.356, 7.614], [9.015, 9.666, 2.912], [5.583, 5.625, 4.146], [9.01, 5.272, 4.352], [10.541, 6.269, 9.546], [3.221, 10.813, 3.339], [4.613, 7.434, 9.735], [6.762, 1.631, 7.952], [5.687, 1.268, 0.142], [8.281, 10.802, 5.557], [7.613, 6.525, 9.617], [3.696, 6.964, 1.991], [7.311, 5.688, 6.944], [3.54, 2.85, 9.882], [9.57, 4.477, 0.989], [4.635, 4.566, 0.895], [7.919, 2.795, 5.688], [5.46, 2.354, 4.924], [9.431, 0.622, 8.539], [9.56, 8.895, 10.693], [9.033, 2.083, 3.487], [2.226, 5.398, 3.604]], "W": [[7.004, 2.259, 4.033], [1.802, 1.108, 3.074], [5.472, 8.726, 5.498], [1.756, 6.73, 2.336]], "Zn": [[2.023, 9.892, 0.538], [3.869, 5.765, 4.855], [5.852, 10.763, 7.766], [9.101, 5.72, 2.444], [2.575, 9.62, 8.161], [9.811, 10.117, 1.29], [8.672, 8.924, 5.761], [5.368, 3.238, 10.504], [10.472, 6.546, 4.863], [4.162, 6.324, 0.261], [1.336, 1.225, 6.227], [8.43, 1.162, 6.949], [8.783, 9.557, 9.016], [7.906, 7.727, 0.314], [0.034, 3.97, 7.437], [1.325, 6.249, 8.05], [1.259, 9.367, 4.739], [7.939, 4.937, 10.833], [0.185, 4.705, 10.443], [4.06, 1.299, 5.71], [0.184, 8.73, 7.135], [5.817, 5.308, 2.313], [0.315, 7.89, 10.238], [3.837, 8.798, 2.664], [3.33, 1.086, 9.258], [9.491, 0.206, 4.088], [7.156, 9.466, 2.779], [1.828, 3.856, 4.837], [7.239, 5.906, 5.005], [9.616, 3.496, 4.901]]}}, "run_times": ["r²SCAN response to a field in our DFT code, 4 runs (97 to 104 atoms): 32 to 40 s each on one H100."]}